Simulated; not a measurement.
{"formula": "LaAs2P3", "space_group": "P2_1/m", "property": "Bader charges", "method": {"name": "r²SCAN, with Bader's analysis of the density", "program": "our DFT code", "known_error": "In our tests on over 100 crystals, our DFT code's and VASP's mean charges of an element differed by 0.01 e in the median, and by about 0.3 e at most, in perchlorates, where our DFT code's match a calculation with all the electrons."}, "notes": ["Sites are numbered by element in the order of the structure's list, and are given only where an element's atoms differ by 0.05 e or more.", "A Bader charge is not an oxidation state: in a salt it's usually smaller, and in an alloy it also counts how the atoms share the space.", "Our own script averages the atoms' charges, and gives any maximum of the density on a bond between two like atoms of a non-metal or metalloid to those atoms.", "Electrons between the atoms, as in an electride, count as an atom's unless the density has a maximum there."], "caution": "The crystal's structure or ground state is in some doubt; see the notes after the results.", "structure": {"cell": {"a": 4.967, "b": 9.854, "c": 5.771, "beta": 107.26}, "sites": [["La", "2e", 0.0807, 0.25, 0.3861], ["As", "4f", 0.2785, 0.5517, 0.3778], ["P", "2e", 0.2837, 0.25, 0.9325], ["P", "4f", 0.3841, 0.593, 0.0219]], "relaxed_in": "r²SCAN", "starting_structure": "a calculated one, made by putting other elements into a structure from the Materials Project or the Crystallography Open Database and relaxing it with the learned potential PET-OMat"}, "values": {"mean_charges_e": {"La": 1.74, "As": -0.43, "P": -0.29}, "charges_of_unlike_sites_e": {"P1": -0.48, "P2": -0.2}, "mean_basin_volumes_Å3": {"La": 22.0, "As": 25.4, "P": 20.7}}, "ground_state": {"method": "r²SCAN", "program": "our DFT code", "energy_above_hull_meV_per_atom": 11, "magnetic_order": "none"}, "notes_on_the_results": {"notes": ["The remaining notes are on the crystal's structure and ground state.", "The ground state's bands, in r²SCAN, touch or overlap only slightly, and that functional can close a real gap."]}, "run_times": {"this_property": ["Our DFT code, r²SCAN single point with Bader charges (12 atoms, 324 k-points): 15 s on 16 vCPUs (AMD EPYC)."]}}